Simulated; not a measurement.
{"formula": "MgS", "space_group": "F-43m", "property": "the gap in a hybrid whose exact exchange follows the crystal's screening at every distance", "method": {"name": "a range-separated dielectric-dependent hybrid, starting from the crystal as relaxed in r²SCAN", "program": "dft", "run_in": "DD-RSH-CAM", "in_general": "DD-RSH-CAM (Chen et al., 2018, Phys. Rev. Materials 2, 073803) has full exact exchange at short range, and at long range a share 1/ε∞, by r²SCAN. Elements beyond Ni bring spin–orbit coupling, except beside some lanthanides. Zero-point motion is omitted. On 37 semiconductors without O or Cu, at measured cells, its mean error was 0.16 eV, and plain HSE06's 0.22. Many oxides' gaps are 0.5 to 1 eV too wide. The DFT code gives the permittivity, the screening and the levels. Our own scripts fit the range, and find the band edges, taking levels between the k-mesh's points from a like hybrid of shorter range."}, "notes": ["The DFT code calculated the crystal as relaxed in r²SCAN, with no atom moved, and made its orbitals self-consistent in the dielectric-dependent hybrid DD-RSH-CAM. Here its share of exact exchange falls from 100% at short range to 26.6% at long range, and the rest is PBE's. The share is half way down when two electrons are 0.40 Å apart.", "The share at long range is the inverse of the electronic permittivity, which by perturbation theory in r²SCAN is 3.76."], "values": {"band_gap_by_DD-RSH-CAM_in_eV": 5.6, "excess_of_the_least_direct_gap_over_the_band_gap_by_DD-RSH-CAM_in_eV": 0, "electronic_permittivity_by_r²SCAN": 3.76, "inverse_range_of_the_screening_in_Å⁻¹": 1.19}, "structure": {"cell": {"a": 5.663}, "sites": [["Mg", "4a", 0, 0, 0], ["S", "4c", 0.25, 0.25, 0.25]], "relaxed_in": "r²SCAN", "starting_structure": "a calculated one from the Open Quantum Materials Database"}, "notes_on_the_results": {"notes": ["The inverse range, μ = 1.19 Å⁻¹, is fitted to the screening, as calculated at 168 wavevectors in the random-phase approximation on r²SCAN's bands.", "Band gap in DD-RSH-CAM, without spin–orbit coupling: 5.60 eV, direct, at Γ."]}, "run_times": {"this_calculation": ["r²SCAN DFPT permittivity and Born charges with their ground state (2 atoms, 6×6×6 k-mesh, further k-points of its own for the field's response): 6 s on 4 vCPUs (Intel Xeon Platinum 8488C).", "RPA@r²SCAN dielectric matrix at one q-point with its ground state (2 atoms, 2×2×2 k-mesh, 407 empty bands, 150 eV screening cutoff): 2 s on 4 vCPUs (AMD EPYC).", "DD-RSH-CAM single point (2 atoms, 5×5×5 k-mesh): 3 s on 16 vCPUs (AMD EPYC).", "DD-RSH-CAM's screened stand-in single point with band energies (2 atoms, 5×5×5 k-mesh, bands at 3 k-points): 4 s on 16 vCPUs (AMD EPYC).", "Together these used 2.4 vCPU-minutes."]}}